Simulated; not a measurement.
{"material": "amorphous C₃₄Si₃₀N₁₉H₁₇ at 2.119 g/cm³", "nominal_atomic_percent": {"C": 34.0, "H": 17.0, "N": 19.0, "Si": 30.0}, "how_its_cells_were_made": "Learned potentials (NEPs) cooled 6 melts of about 113 atoms (starting temperature 3800 to 4000 K) at 8.2 to 8.8 K/ps, at the stated density. Of several coolings of each, the amorphous one of lowest energy was annealed by the learned potential PET-MAD. The amorphous ones were 6 from NEP89. VASP, in r²SCAN+rVV10 without spin, then relaxed each glass's atoms at 0 K. Springs hindered gas molecules from forming while it was hot. The density is an input. So fast a quench leaves far more dangling bonds than a real film has, and the composition may really crystallise or unmix.", "cell": "Number 6 of 6. One cell's values scatter about the glass's.", "atoms_in_the_cell": {"C": 39, "H": 19, "N": 23, "Si": 34}, "structure": {"method": "A learned potential's quench, last relaxed in r²SCAN+rVV10 by our DFT code.", "cubic_cell_side_angstrom": 11.141, "positions_angstrom": {"C": [[4.17, 4.71, 3.48], [7.3, 8.34, 8.35], [10.07, 5.86, 3.35], [7.95, 11.03, 2.27], [1.57, 8.12, 8.03], [3.8, 0.64, 8.34], [7.05, 10.03, 1.48], [1.12, 2.58, 4.41], [2.59, 0.87, 7.78], [10.04, 1.8, 2.21], [9.21, 11.06, 5.95], [6.23, 3.73, 4.8], [9.48, 6.19, 9.07], [7.52, 5.76, 1.03], [0.54, 1.72, 5.49], [8.19, 3.76, 6.23], [3.34, 4.22, 10.85], [5.2, 4.29, 4.05], [5.28, 8.87, 9.78], [3.52, 8.65, 3.75], [1.7, 7.42, 6.91], [5.59, 10.35, 9.76], [7.24, 9.08, 7.2], [8.15, 4.91, 1.93], [6.11, 7.99, 9.16], [1.4, 3.92, 4.35], [4.24, 4.37, 9.86], [9.59, 3.99, 6.49], [8.08, 5.47, 4.46], [7.61, 7.2, 0.93], [9.05, 1.07, 6.92], [1.73, 6.76, 5.79], [2.03, 0.01, 2.24], [6.04, 2.31, 5.35], [6.0, 9.81, 6.77], [4.67, 8.2, 3.13], [7.43, 4.39, 5.15], [10.36, 5.14, 6.23], [8.75, 5.38, 3.17]], "H": [[7.88, 10.83, 3.36], [5.11, 9.17, 6.81], [8.54, 5.64, 9.1], [6.97, 5.29, 0.21], [5.95, 6.92, 9.33], [9.39, 2.0, 1.33], [4.77, 3.53, 9.41], [4.5, 5.35, 9.45], [6.1, 1.58, 4.53], [5.05, 2.17, 5.8], [10.99, 2.29, 2.02], [4.96, 7.15, 3.12], [6.92, 7.57, 0.18], [7.62, 0.93, 2.16], [9.95, 5.88, 8.12], [1.81, 4.36, 6.99], [6.08, 10.2, 5.75], [1.23, 10.6, 2.76], [9.56, 2.25, 3.09]], "N": [[0.1, 2.42, 8.5], [9.6, 8.17, 5.06], [6.74, 1.38, 8.17], [2.66, 2.75, 2.07], [0.23, 10.75, 9.09], [7.19, 2.99, 0.02], [1.12, 5.77, 10.04], [0.75, 7.8, 3.19], [9.45, 8.7, 2.16], [2.92, 7.31, 10.87], [2.97, 0.55, 4.54], [1.72, 5.5, 1.83], [10.54, 6.54, 0.72], [10.7, 10.4, 3.61], [9.96, 8.86, 7.67], [1.83, 1.42, 10.69], [9.64, 8.7, 10.38], [10.94, 10.75, 0.63], [8.56, 11.11, 10.03], [4.47, 1.58, 0.06], [0.9, 10.32, 6.23], [2.87, 10.14, 10.79], [9.9, 3.93, 10.7]], "Si": [[7.63, 8.41, 2.46], [0.35, 9.62, 7.73], [0.22, 6.34, 2.25], [7.03, 10.78, 10.88], [9.58, 6.36, 5.07], [8.92, 9.3, 6.31], [9.1, 7.99, 8.88], [5.6, 0.05, 8.05], [4.0, 0.21, 10.16], [9.93, 11.03, 2.14], [2.0, 0.56, 6.02], [1.16, 1.15, 9.05], [10.8, 0.02, 5.17], [2.15, 1.55, 3.23], [9.39, 7.82, 0.7], [8.4, 1.08, 8.7], [7.42, 2.13, 6.64], [10.13, 10.35, 10.3], [8.51, 3.73, 0.62], [10.4, 8.69, 3.6], [10.56, 5.59, 10.43], [2.34, 5.68, 0.23], [2.51, 4.31, 2.89], [5.23, 9.6, 1.98], [9.76, 2.94, 9.25], [6.19, 1.73, 0.07], [10.48, 2.33, 6.84], [3.42, 10.49, 3.3], [2.1, 7.62, 4.2], [3.01, 2.51, 0.38], [1.0, 4.97, 5.88], [1.85, 7.22, 9.54], [3.95, 8.77, 11.1], [1.56, 11.05, 0.49]]}}, "density": {"method": "It's an input.", "g_per_cm3": 2.12}, "pressure": {"method": "The static pressure at that density, in r²SCAN+rVV10 by our DFT code.", "known_error": "It was within 1.5 GPa of VASP's in 19 films. It depends on the quench, and isn't a prediction of a deposited film's stress.", "gpa": -3.1}, "thermal_conductivity": {"method": "Calculated by the harmonic theory of Allen and Feldman, in r²SCAN+rVV10 without spin, by our plane-wave PAW DFT code. That relaxed the cell's atoms again at its volume, to 0.003 eV/Å, and found its force constants by perturbation theory, at 500 eV and the k-point (¼, ¼, ¼). They were interpolated to 4×4×4 wavevectors. The long-ranged forces of the Born charges are left out in this cell, where the filled and empty levels at that k-point, which may be a defect's, lie within 0.5 eV, and the levels there are smeared by 0.05 eV. A mode's diffusivity sums its couplings to the others by the heat flux, and we gave that sum's delta function a Gaussian's standard deviation of 1.8 meV, which is four spacings of the lower half of the modes. The modes have Bose–Einstein statistics, and the structure is frozen at every temperature. Anharmonicity, the long free paths of sound waves, any electrons' heat and a film's interfaces are left out.", "known_error": "It failed its check, and can read far too low. For 17 films of silicon nitride, silicon and carbon at room temperature, it gave a median 0.7 of the measured value, and 0.4 to 1.0 for eight in ten. It told them apart no better than one constant does. Hydrogenated silicon came out at a third of the measured value, and a bulk diamond-like carbon at under a tenth. Three carbon films read 0.8 to 1.5 at room temperature, and 0.4 to 0.9 at 100 K.", "at_300_k_w_per_m_k": 0.84, "along_x_y_and_z_at_300_k_w_per_m_k": [0.82, 0.827, 0.872], "by_temperature_w_per_m_k": {"100 K": 0.353, "150 K": 0.538, "200 K": 0.673, "250 K": 0.77, "300 K": 0.84, "400 K": 0.928, "500 K": 0.978, "600 K": 1.01}}, "run_times": ["r²SCAN+rVV10 relaxation, perturbation theory and Allen–Feldman sums in our DFT code (115 atoms): 693 s on 16 vCPUs (AMD EPYC)."]}